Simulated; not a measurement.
{"formula": "BaMg2Ga4Al", "space_group": "R-3m", "property": "Bader charges", "method": {"name": "r²SCAN, with Bader's analysis of the density", "program": "our DFT code", "known_error": "In our tests on over 100 crystals, our DFT code's and VASP's mean charges of an element differed by 0.01 e in the median, and by about 0.3 e at most, in perchlorates, where our DFT code's match a calculation with all the electrons."}, "notes": ["Sites are numbered by element in the order of the structure's list, and are given only where an element's atoms differ by 0.05 e or more.", "A Bader charge is not an oxidation state: in a salt it's usually smaller, and in an alloy it also counts how the atoms share the space.", "Our own script averages the atoms' charges, and gives any maximum of the density on a bond between two like atoms of a non-metal or metalloid to those atoms.", "Electrons between the atoms, as in an electride, count as an atom's unless the density has a maximum there."], "values": {"mean_charges_e": {"Ba": 1.2, "Mg": 1.44, "Ga": -1.15, "Al": 0.52}, "charges_of_unlike_sites_e": {"Ga1": -0.97, "Ga2": -1.33}, "mean_basin_volumes_Å3": {"Ba": 30.2, "Mg": 8.2, "Ga": 29.7, "Al": 15.5}}, "structure": {"cell": {"a": 4.682, "c": 28.614}, "sites": [["Ba", "3a", 0, 0, 0], ["Mg", "6c", 0, 0, 0.2301], ["Ga", "6c", 0, 0, 0.1293], ["Ga", "6c", 0, 0, 0.4085], ["Al", "3b", 0, 0, 0.5]], "relaxed_in": "r²SCAN", "starting_structure": "a calculated one from the Alexandria database"}, "ground_state": {"method": "r²SCAN", "program": "our DFT code", "energy_above_hull_meV_per_atom": 133, "magnetic_order": "none"}, "run_times": {"this_property": ["Our DFT code, r²SCAN single point with Bader charges (8 atoms, 578 k-points): 19 s on 4 vCPUs (AMD EPYC)."]}}